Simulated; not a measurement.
{"material": "WSSe (S–W–Se from the bottom) on WSSe (Se–W–S from the bottom), antiparallel", "series": ["One layer on WSSe (Se–W–S from the bottom), antiparallel, on a common lattice: the upper layer changes", "WSSe (S–W–Se from the bottom) on one layer, antiparallel, on a common lattice: the lower layer changes", "Bilayers of one compound, trigonal prismatic (H), with a centre of inversion: the compound changes"], "method": "Plane-wave PAW DFT in VASP, with static nuclei and a dipole correction, for a free-standing stack. It's relaxed in r²SCAN+rVV10 at 380 eV and 12×12 k-points, and again in each of rev-vdW-DF2, optB86b-vdW and LDA, on that method's own lattice. The lattice is the lone layer's. HSE06-D3(BJ) gives single points on the r²SCAN+rVV10 structures, at 350 eV and 9×9 k-points. Levels are generalised Kohn–Sham ones, on the mesh and the lines of symmetry, or for HSE06 on its mesh and at the main method's edges and valleys. Spin–orbit coupling is left out unless it's named, and starts with spin were tried in r²SCAN+rVV10. Each layer's type of structure is assumed, and it may never have been made in that form. The whole upper layer is shifted along the cell's long diagonal, and at each shift only its mean place in the plane is held. Each stacking keeps its symmetry, which in the hollows is threefold. Barriers and stresses are read from a Fourier series through those energies and slopes. Real bilayers switch by moving their walls, so the barrier gives no coercive field. The FFT grids are set by hand, so that compared runs share them, and VASP warns wherever one is under its accurate size.", "definitions": "In the eclipsed stacking the facing anions lie over each other, and the hollow ones are a third and two thirds of the cell's long diagonal from it. A stacking's letters are its planes' sites from the bottom, with capitals for the anions and a space between layers. Two layers are parallel if the sites run the same way from the first plane of each to its second. The binding energy is against the layers alone on the same lattice, per area of one interface, and a spacing is between the facing planes of atoms.", "known_errors": ["Against measurements, r²SCAN+rVV10's mean absolute error, as a share of their mean, is 16% for the steps of BN's and four dichalcogenides' parallel stacks of 2 to 6 layers (chiefly Wang et al., arXiv:2108.07659, and Cao et al., arXiv:2407.20303; 14 values, mostly too low; 18% in changes between like cases, with 13 of 16 the right way; mark met); 2.8% for a BN bilayer's steps up to 1.7 GPa (arXiv:2609.30491; 5 values, mostly too high; 13% in changes between like cases, with 10 of 10 the right way; mark met); 6% for the splittings at K between the layers of WSe₂ (2 values; 36% in changes between like cases, with 1 of 1 the right way; mark met); 7% for bilayers' shear modes (10 values, mostly too low; 29% in changes between like cases, with 4 of 4 the right way; mark met); 6% for their breathing modes (7 values, mostly too low; 48% in changes between like cases, with 5 of 5 the right way; mark met); 51% for a shear wall's width in WS₂ (Weston et al., arXiv:1911.12664, who don't define it; 1 value, too high; mark missed); 0.3% for hexagonal layers' lattice constants, against their bulk crystals' (11 values, mostly too high; 2.2% in changes between like cases, with 53 of 53 the right way; mark met); 1.6% for the distances between layers' middles, against their bulk crystals' (13 values, mostly too high; 3.4% in changes between like cases, with 67 of 67 the right way; mark met). The marks are our own, and were set beforehand.", "Barriers and binding energies weren't checked against measurements. In an early sample of these bilayers, the bridge's energy differs from the RPA's by 6% (40 cases, and 30% at worst) in r²SCAN+rVV10, and by 77% (40 cases, mostly above, and 124% at worst) in HSE06-D3(BJ). Neither the RPA nor HSE06-D3(BJ) has its own spacings, on which that energy depends steeply.", "The LDA has no long-range dispersion. Its binding energies in an early sample of bilayers differ from r²SCAN+rVV10's by 34% (144 cases, mostly below, and 50% at worst).", "In an early sample, Quantum ESPRESSO differs from VASP by 7% (47 cases, mostly below, and at worst −9.9 against +1.9 mV) in the step, and 11% (56 cases, mostly below, and 18% at worst) in the bridge's energy. Each such percentage is the sum of the differences' sizes over the sum of the values'. A later case can differ by more than the sample's worst.", "A Janus layer's own step differs between the codes through Quantum ESPRESSO's potentials, which were made for PBE. In one MoSSe layer its step is 11% under VASP's with PseudoDojo's and 5% over with SG15's, while harder potentials move VASP's by under 2%.", "Band edges and gaps weren't checked against measurements. These methods' gaps, HSE06's included, are usually under a free layer's quasiparticle gap."], "layers_from_the_bottom": [{"layer": "WSSe (Se–W–S from the bottom)", "structure": "trigonal prismatic (H)", "r²SCAN+rVV10": {"own_lattice_constant_A": 3.237, "strain_percent": 0.0, "size_of_its_own_step_V": 0.716}}, {"layer": "WSSe (S–W–Se from the bottom)", "structure": "trigonal prismatic (H)", "r²SCAN+rVV10": {"own_lattice_constant_A": 3.237, "strain_percent": 0.0, "size_of_its_own_step_V": 0.716}}], "symmetry": "The pair has a centre of inversion at every shift, so no stacking has a dipole, and it isn't a sliding ferroelectric.", "lattice_constant_A": {"r²SCAN+rVV10": 3.237, "rev-vdW-DF2": 3.234, "optB86b-vdW": 3.232, "LDA": 3.191}, "binding_energy_in_the_lower_hollow_meV_per_A2": {"r²SCAN+rVV10": 21.71, "LDA": 12.62}, "stackings": {"first hollow": {"sites": "AbA BaB", "spacing_A": {"r²SCAN+rVV10": 3.121, "rev-vdW-DF2": 3.044, "optB86b-vdW": 3.061, "LDA": 2.938}, "upward_force_left_on_the_upper_layer_eV_per_A_per_cell": {"HSE06-D3(BJ)": -0.14}, "shear_mode_of_rigid_layers_per_cm": {"r²SCAN+rVV10": 15.3, "rev-vdW-DF2": 15.8, "optB86b-vdW": 15.5, "LDA": 17.4}, "breathing_mode_of_rigid_layers_per_cm": {"r²SCAN+rVV10": 28.3, "rev-vdW-DF2": 29.2, "optB86b-vdW": 28.5, "LDA": 29.8}, "gap_eV": {"r²SCAN+rVV10": 1.314, "rev-vdW-DF2": 1.12, "rev-vdW-DF2 with spin–orbit coupling": 1.055, "optB86b-vdW": 1.15, "LDA": 1.02, "HSE06": 1.709}, "valence_and_conduction_edges_against_the_vacuum_above_eV": {"r²SCAN+rVV10": [-4.778, -3.464], "rev-vdW-DF2": [-4.782, -3.662], "rev-vdW-DF2 with spin–orbit coupling": [-4.765, -3.71], "optB86b-vdW": [-4.75, -3.6], "LDA": [-4.726, -3.706], "HSE06": [-4.972, -3.263]}, "their_places": {"r²SCAN+rVV10": ["Γ, with 50% and 50% on the layers from the bottom", "K, with 50% and 50% on the layers from the bottom"], "rev-vdW-DF2 with spin–orbit coupling": ["Γ, with 50% and 50% on the layers from the bottom", "0.52 of the way from Γ to K, with 50% and 50% on the layers from the bottom"], "HSE06": ["Γ, with 50% and 50% on the layers from the bottom", "K, with 50% and 50% on the layers from the bottom"]}}, "second hollow": {"sites": "AbA CbC", "energy_over_the_first_hollow_meV_per_cell": {"r²SCAN+rVV10": 12.7, "optB86b-vdW": 11.68, "LDA": 20.32, "HSE06-D3(BJ)": 12.72}, "spacing_A": {"r²SCAN+rVV10": 3.144, "rev-vdW-DF2": 3.056, "optB86b-vdW": 3.081, "LDA": 2.965}, "upward_force_left_on_the_upper_layer_eV_per_A_per_cell": {"HSE06-D3(BJ)": -0.133}, "shear_mode_of_rigid_layers_per_cm": {"r²SCAN+rVV10": 13.0, "rev-vdW-DF2": 13.8, "optB86b-vdW": 13.3, "LDA": 13.9}, "breathing_mode_of_rigid_layers_per_cm": {"r²SCAN+rVV10": 25.2, "rev-vdW-DF2": 25.7, "optB86b-vdW": 25.3, "LDA": 23.9}, "gap_eV": {"r²SCAN+rVV10": 1.297, "rev-vdW-DF2": 1.127, "rev-vdW-DF2 with spin–orbit coupling": 1.06, "optB86b-vdW": 1.162, "LDA": 1.043, "HSE06": 1.692}, "valence_and_conduction_edges_against_the_vacuum_above_eV": {"r²SCAN+rVV10": [-4.769, -3.472], "rev-vdW-DF2": [-4.762, -3.635], "rev-vdW-DF2 with spin–orbit coupling": [-4.746, -3.686], "optB86b-vdW": [-4.737, -3.575], "LDA": [-4.714, -3.671], "HSE06": [-4.962, -3.27]}, "their_places": {"r²SCAN+rVV10": ["Γ, with 50% and 50% on the layers from the bottom", "K, with 50% and 50% on the layers from the bottom"], "rev-vdW-DF2 with spin–orbit coupling": ["Γ, with 50% and 50% on the layers from the bottom", "0.55 of the way from Γ to K, with 50% and 50% on the layers from the bottom"], "HSE06": ["Γ, with 50% and 50% on the layers from the bottom", "K, with 50% and 50% on the layers from the bottom"]}}, "bridge": {"sites": "midway between the hollows", "energy_over_the_first_hollow_meV_per_cell": {"r²SCAN+rVV10": 19.03, "LDA": 24.25, "HSE06-D3(BJ)": 30.18}, "spacing_A": {"r²SCAN+rVV10": 3.231, "LDA": 3.071}, "upward_force_left_on_the_upper_layer_eV_per_A_per_cell": {"HSE06-D3(BJ)": -0.132}}, "eclipsed": {"sites": "AbA AcA", "energy_over_the_first_hollow_meV_per_cell": {"r²SCAN+rVV10": 69.95, "optB86b-vdW": 68.25, "LDA": 66.45, "HSE06-D3(BJ)": 123.72}, "spacing_A": {"r²SCAN+rVV10": 3.689, "rev-vdW-DF2": 3.6, "optB86b-vdW": 3.606, "LDA": 3.604}, "upward_force_left_on_the_upper_layer_eV_per_A_per_cell": {"HSE06-D3(BJ)": -0.111}}}, "sliding_between_the_hollows": {"methods_agree_on_the_lower_hollow": "yes", "barrier_from_the_lower_hollow_meV_per_cell": {"r²SCAN+rVV10": 19.96, "LDA": 26.47}, "barrier_from_the_lower_hollow_meV_per_A2": {"r²SCAN+rVV10": 2.2, "LDA": 3.002}, "barrier_from_the_higher_hollow_meV_per_cell": {"r²SCAN+rVV10": 7.26, "LDA": 6.15}, "largest_shear_stress_out_of_the_lower_hollow_MPa": {"r²SCAN+rVV10": 504.0, "optB86b-vdW": 500.0, "LDA": 654.0}}, "r²SCAN+rVV10_along_the_long_diagonal": {"shift_from_the_eclipsed_stacking_A": [0.0, 0.934, 1.869, 2.336, 2.803, 3.27, 3.737, 4.672], "energy_meV_per_cell": [69.95, 44.1, 0.0, 9.16, 19.03, 17.97, 12.7, 46.98], "spacing_A": [3.689, 3.44, 3.121, 3.167, 3.231, 3.195, 3.144, 3.454]}, "r²SCAN+rVV10_structure_in_the_first_hollow": {"cell_A": [[2.803, -1.6183, 0.0], [2.803, 1.6183, 0.0], [0.0, 0.0, 24.0]], "fractional_positions": {"Se": "0.0000 0.0000 0.3003; 0.3333 0.3333 0.6997", "W": "0.3333 0.3333 0.3711; 0.0000 0.0000 0.6289", "S": "0.0000 0.0000 0.4350; 0.3333 0.3333 0.5650"}}, "run_times": ["r²SCAN+rVV10 relaxation in VASP, 6 runs (3 to 6 atoms): 49 to 320 s each on 8 vCPUs (AMD EPYC, Intel Xeon).", "r²SCAN+rVV10 relaxation in VASP, 6 runs (6 atoms): 178 to 525 s each on 16 vCPUs (AMD EPYC).", "r²SCAN+rVV10 single point and bands in VASP, 2 runs (6 atoms): 149 to 276 s each on 16 vCPUs (AMD EPYC).", "r²SCAN+rVV10 single points in VASP, 2 runs (6 atoms): 622 to 798 s each on 8 vCPUs (AMD EPYC).", "rev-vdW-DF2 relaxation in VASP, 10 runs (3 to 6 atoms): 37 to 224 s each on 8 vCPUs (AMD EPYC, Intel Xeon).", "rev-vdW-DF2 single point and bands in VASP, 2 runs (6 atoms): 124 to 126 s each on 8 vCPUs (AMD EPYC).", "rev-vdW-DF2 single point and bands with spin–orbit coupling in VASP, 2 runs (6 atoms): 208 to 220 s each on 16 vCPUs (AMD EPYC, Intel Xeon).", "rev-vdW-DF2 single points in VASP, 2 runs (6 atoms): 178 to 200 s each on 8 vCPUs (Intel Xeon).", "optB86b-vdW relaxation in VASP, 10 runs (3 to 6 atoms): 33 to 297 s each on 8 vCPUs (AMD EPYC, Intel Xeon).", "optB86b-vdW single point and bands in VASP, 2 runs (6 atoms): 68 to 130 s each on 8 vCPUs (AMD EPYC).", "optB86b-vdW single points in VASP, 2 runs (6 atoms): 234 to 266 s each on 8 vCPUs (AMD EPYC).", "LDA relaxation in VASP, 10 runs (3 to 6 atoms): 24 to 342 s each on 8 vCPUs (AMD EPYC).", "LDA single point and bands in VASP, 2 runs (6 atoms): 80 to 137 s each on 8 vCPUs (AMD EPYC).", "LDA single points in VASP, 2 runs (6 atoms): 131 to 200 s each on 8 vCPUs (AMD EPYC, Intel Xeon).", "HSE06-D3(BJ) single point in VASP, 4 runs (6 atoms): 531 to 905 s each on 32 vCPUs (AMD EPYC, Intel Xeon).", "r²SCAN+rVV10 single points with spin in VASP, 2 runs (6 atoms): 361 to 687 s each on 8 vCPUs (AMD EPYC, Intel Xeon).", "r²SCAN+rVV10 single points of the layers, together and alone, in VASP, 2 runs (6 atoms): 154 to 238 s each on 8 vCPUs (AMD EPYC)."]}